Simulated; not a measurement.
{"material": "I4/mmm MoSi₂(110) on Pm-3m LaPd₃(111)", "family": "joints between two conductors", "design": {"substrate": "LaPd3", "film": "MoSi2", "fit": 1}, "method": "One abrupt interface between two stoichiometric slabs in vacuum, at 0 K, with the film strained to the substrate. Indices are on the axes of each space group's standard setting. Each crystal was relaxed beforehand in r²SCAN+rVV10 in VASP. The learned potential PET-MAD ranked its faces and endings, and with D3 chose the arrangement, and but for magnetic metals and some other magnets set the film's thinning and inner displacements and each slab's far face, which DFT holds as they are. r²SCAN+rVV10 in our DFT code (PAW, 480 eV, dipole correction) relaxed up to 6 Å on each side of the interface, and the same atoms of each slab alone, for up to three pairs of endings. The values are those of the pair with the highest work of separation less the cost of its two cuts, which is the potential's less what the bare slabs gain in DFT.", "check_against_measurements": {"summary": "The works were compared with published values for 30 pairs. The 6 pairs of solid elements, whose values rest on estimated surface energies, were 0.27 J/m² off (root mean square), but the 24 of a metal on a carbide, nitride or boride, mostly measured as liquid drops and then raised by 28% (the median by which the solid metals' calculated surface energies exceed their liquids' measured surface tensions), were 1.3 J/m² too high on average, and their differences hardly beat predicting none (1.15 against 1.26 J/m²). The work functions of 41 faces, nearly all of elements, were 0.31 eV off, and 0.11 eV too low on average. Works between other compounds, and the distance, are unchecked. About a fifth of the library was added after this comparison: most of its magnets, ordered alloys and semimetals, every crystal of over 24 atoms, and those with Pr, Nd or a noble gas.", "properties": {"work of separation": {"bar": "missed, with an error in a change of 1.18 J/m², against a bar of 0.45 and 1.44 for predicting no change", "least_change_taken_as_resolved": "1.45 J/m²"}, "contact potential": {"bar": "missed, with an error in a change of 0.41 eV, against a bar of 0.30 and 0.82 for predicting no change", "least_change_taken_as_resolved": "0.45 eV"}}}, "warnings": ["Nothing tests how far the two crystals would react in time, or whether this interface could be grown. Other faces, endings or oxygen contents can give very different values."], "substrate": {"formula": "LaPd3", "space_group": "Pm-3m", "lattice_lengths_A": [4.184, 4.184, 4.184], "face": "(111)", "cells_in_the_ending": 1, "outer_planes_before_relaxing": "LaPd₃, LaPd₃ at 2.4 Å", "on_the_relaxed_bare_face": "each element's outermost atom lies at a depth of 0.0 Å for La and 0.3 Å for Pd", "bare_work_function_eV": 3.69}, "film": {"formula": "MoSi2", "space_group": "I4/mmm", "lattice_lengths_A": [3.198, 3.198, 7.817], "face": "(110)", "cells_in_the_ending": 1, "outer_planes_before_relaxing": "MoSi₂, MoSi₂ at 2.3 Å", "on_the_relaxed_bare_face": "each element's outermost atom lies at a depth of 0.0 Å for Si and 0.1 Å for Mo", "note": "The lattice lengths are the unstrained crystal's, and the bare levels the strained film's.", "bare_work_function_eV": 4.15}, "fit": "7 cells of MoSi₂(110) on 4 of LaPd₃(111), with [2-2-1] along [10-1], in 121.3 Å² and 206 atoms; the film is strained by −0.9% and −1.1% in the plane and +0.4% along its normal", "values": {"work_of_separation_J_per_m2": 2.77, "shortest_distance_across_A": 2.4, "contact_potential_eV": 0.46}, "standard_errors": {}, "definitions": {"work_of_separation_J_per_m2": "The energy to part the interface into two relaxed slabs, with the film still strained.", "shortest_distance_across_A": "The shortest distance between an atom of the substrate and one of the film.", "contact_potential_eV": "The film's work function less the substrate's, on the bare faces that join."}, "search": ["the learned potential PET-MAD, with D3's dispersion, relaxed 32 placings, and has a work of separation of 2.98 J/m² for this one", "LaPd₃ ends, before relaxing and in one cell of its face, in LaPd₃, LaPd₃ at 2.4 Å", "MoSi₂ ends, before relaxing and in one cell of its face, in MoSi₂, MoSi₂ at 2.3 Å"], "other_endings": [], "bonding": "shortest distance across 2.40 Å (Si–Pd, the film's atom first); contacts within 1.17 times their covalent radii and 0.7 Å of both atoms' shortest: Si–Pd 12.4 per nm² at 2.40–2.88 Å, Mo–Pd 9.1 per nm² at 2.70–3.14 Å, Si–La 4.1 per nm² at 2.90–3.16 Å, Mo–La 3.3 per nm² at 2.99–3.34 Å", "structure": {"cell_A": [[11.833, 0.0, 0.0], [-5.917, 10.248, 0.0], [0.0, 0.0, 38.4]], "symbols": "La Pd Pd Pd La Pd Pd Pd La Pd Pd Pd La Pd Pd Pd La Pd Pd Pd La Pd Pd Pd La Pd Pd Pd La Pd Pd Pd La Pd Pd Pd La Pd Pd Pd La Pd Pd Pd La Pd Pd Pd La Pd Pd Pd La Pd Pd Pd La Pd Pd Pd La Pd Pd Pd La Pd Pd Pd La Pd Pd Pd La Pd Pd Pd La Pd Pd Pd Mo Si Si Mo Si Si Mo Si Si Mo Si Si Mo Si Si Mo Si Si Mo Si Si Mo Si Si Mo Si Si Mo Si Si Mo Si Si Mo Si Si Mo Si Si Mo Si Si Mo Si Si Mo Si Si Mo Si Si Mo Si Si Mo Si Si Mo Si Si Mo Si Si Mo Si Si Mo Si Si Mo Si Si Mo Si Si Mo Si Si Mo Si Si Mo Si Si Mo Si Si Mo Si Si Mo Si Si Mo Si Si Mo Si Si Mo Si Si Mo Si Si Mo Si Si Mo Si Si Mo Si Si Mo Si Si Mo Si Si Mo Si Si Mo Si Si", "substrate_atoms": 80, "positions_from_the_learned_potential_A": [[-0.0, 3.43, 7.43], [4.42, 0.87, 7.66], [2.96, 3.4, 7.66], [1.5, 0.87, 7.66], [0.0, 0.0, 9.98], [1.45, 2.58, 9.96], [-2.96, 10.22, 9.97], [-1.44, 2.59, 9.97], [2.96, 1.71, 12.39], [-1.48, 4.27, 12.39], [0.0, 1.71, 12.39], [1.48, 4.27, 12.39], [-0.02, 3.41, 14.82], [4.42, 0.85, 14.83], [2.94, 3.4, 14.77], [1.5, 0.84, 14.82], [5.88, 10.21, 17.14], [1.48, 2.53, 17.22], [0.01, 5.12, 17.54], [10.23, 2.56, 17.32], [-2.96, 8.55, 7.43], [1.46, 6.0, 7.66], [0.0, 8.53, 7.66], [-1.46, 6.0, 7.66], [-2.96, 5.13, 9.98], [-1.51, 7.71, 9.96], [0.0, 5.09, 9.97], [-4.4, 7.71, 9.97], [-0.0, 6.83, 12.39], [-4.44, 9.39, 12.39], [-2.96, 6.83, 12.39], [-1.48, 9.39, 12.39], [-2.94, 8.56, 14.81], [1.45, 5.96, 14.81], [0.01, 8.52, 14.8], [-1.46, 5.99, 14.8], [8.81, 5.15, 17.03], [-1.41, 7.61, 17.25], [2.98, 0.01, 17.52], [7.37, 7.65, 17.15], [5.91, 3.43, 7.43], [10.33, 0.87, 7.66], [8.88, 3.4, 7.66], [7.42, 0.87, 7.66], [5.92, 0.0, 9.98], [7.36, 2.58, 9.96], [2.96, 10.22, 9.97], [4.47, 2.59, 9.97], [8.88, 1.71, 12.39], [4.44, 4.27, 12.39], [5.92, 1.71, 12.39], [7.4, 4.27, 12.39], [5.89, 3.41, 14.81], [10.37, 0.87, 14.75], [8.86, 3.39, 14.78], [7.38, 0.87, 14.74], [0.07, 10.24, 17.12], [7.41, 2.48, 17.28], [5.95, 5.11, 17.64], [4.31, 2.51, 17.28], [2.96, 8.55, 7.43], [7.37, 6.0, 7.66], [5.92, 8.53, 7.66], [4.46, 6.0, 7.66], [2.96, 5.13, 9.98], [4.41, 7.71, 9.96], [5.92, 5.09, 9.97], [1.51, 7.71, 9.97], [5.92, 6.83, 12.39], [1.48, 9.39, 12.39], [2.96, 6.83, 12.39], [4.44, 9.39, 12.39], [2.95, 8.53, 14.78], [7.38, 5.98, 14.76], [5.92, 8.54, 14.77], [4.47, 5.99, 14.78], [3.02, 5.06, 17.04], [4.51, 7.62, 17.29], [8.89, 0.05, 17.05], [1.42, 7.56, 17.3], [0.52, 7.35, 30.89], [-1.19, 5.38, 30.97], [2.22, 9.31, 30.97], [2.2, 5.88, 28.69], [1.35, 8.32, 28.73], [-0.33, 6.38, 28.74], [0.51, 7.35, 26.46], [-1.19, 5.39, 26.46], [2.2, 9.31, 26.46], [2.2, 5.88, 24.21], [1.35, 8.31, 24.2], [-0.33, 6.38, 24.2], [0.51, 7.35, 21.96], [-1.17, 5.4, 21.92], [2.21, 9.3, 21.93], [2.19, 5.88, 19.8], [1.35, 8.33, 19.64], [-0.37, 6.44, 19.59], [8.12, 5.88, 30.89], [6.42, 3.92, 30.97], [-2.01, 7.85, 30.97], [-2.03, 4.42, 28.69], [-2.88, 6.85, 28.73], [7.28, 4.91, 28.74], [8.11, 5.88, 26.46], [6.42, 3.92, 26.46], [-2.02, 7.85, 26.46], [-2.03, 4.42, 24.21], [-2.88, 6.85, 24.21], [7.28, 4.92, 24.21], [8.12, 5.89, 21.97], [6.42, 3.92, 21.94], [-2.02, 7.84, 21.93], [-2.0, 4.43, 19.79], [-2.88, 6.88, 19.68], [7.32, 4.87, 19.77], [3.9, 4.42, 30.89], [2.19, 2.45, 30.97], [5.6, 6.39, 30.97], [5.58, 2.95, 28.69], [4.73, 5.39, 28.73], [3.05, 3.45, 28.74], [3.89, 4.42, 26.46], [2.19, 2.46, 26.46], [5.58, 6.38, 26.46], [5.58, 2.96, 24.21], [4.73, 5.39, 24.21], [3.05, 3.45, 24.21], [3.9, 4.41, 21.97], [2.2, 2.46, 21.94], [5.6, 6.38, 21.94], [5.61, 2.96, 19.73], [4.68, 5.45, 19.76], [3.06, 3.42, 19.73], [3.05, 0.03, 30.89], [-4.57, 8.31, 30.97], [4.75, 1.99, 30.97], [-1.18, 8.81, 28.69], [3.89, 1.0, 28.73], [-3.71, 9.31, 28.74], [3.04, 0.03, 26.46], [-4.57, 8.31, 26.46], [4.74, 1.99, 26.46], [-1.18, 8.81, 24.22], [3.89, 1.0, 24.2], [-3.71, 9.31, 24.2], [3.05, 0.03, 21.97], [-4.57, 8.31, 21.92], [4.75, 1.99, 21.92], [-1.21, 8.84, 19.79], [3.9, 1.03, 19.59], [-3.74, 9.26, 19.59], [4.74, 8.81, 30.89], [3.04, 6.84, 30.97], [0.53, 0.53, 30.97], [6.43, 7.35, 28.69], [5.58, 9.78, 28.73], [3.9, 7.84, 28.74], [4.73, 8.81, 26.46], [3.04, 6.85, 26.46], [0.51, 0.53, 26.46], [6.42, 7.35, 24.22], [5.57, 9.78, 24.22], [3.89, 7.84, 24.22], [4.72, 8.8, 22.0], [3.03, 6.85, 21.94], [0.54, 0.54, 22.0], [6.41, 7.34, 19.75], [5.59, 9.77, 19.95], [3.85, 7.85, 19.61], [-0.33, 2.95, 30.89], [9.8, 0.99, 30.97], [1.37, 4.92, 30.97], [1.36, 1.49, 28.69], [0.51, 3.93, 28.73], [10.66, 1.99, 28.74], [-0.34, 2.96, 26.46], [9.8, 0.99, 26.46], [1.36, 4.92, 26.46], [1.35, 1.49, 24.22], [0.5, 3.93, 24.2], [10.66, 1.99, 24.2], [-0.33, 2.95, 21.96], [9.8, 1.0, 21.93], [1.35, 4.91, 21.91], [1.38, 1.46, 19.81], [0.56, 3.86, 19.53], [10.69, 1.97, 19.66], [7.28, 1.49, 30.89], [-0.34, 9.77, 30.97], [8.98, 3.46, 30.97], [8.96, 0.03, 28.69], [8.11, 2.46, 28.73], [6.43, 0.52, 28.74], [7.27, 1.49, 26.46], [-0.34, 9.78, 26.46], [8.96, 3.46, 26.46], [8.96, 0.03, 24.22], [8.12, 2.47, 24.22], [6.44, 0.53, 24.22], [7.28, 1.5, 21.99], [-0.36, 9.76, 21.99], [8.98, 3.46, 21.93], [8.96, 0.03, 19.76], [8.16, 2.48, 19.61], [6.42, 0.53, 19.93]], "relaxed_positions_A": [[-0.0, 3.43, 7.43], [4.42, 0.87, 7.66], [2.96, 3.4, 7.66], [1.5, 0.87, 7.66], [0.0, 0.0, 9.98], [1.45, 2.58, 9.96], [-2.96, 10.22, 9.97], [-1.44, 2.59, 9.97], [2.96, 1.71, 12.39], [-1.48, 4.27, 12.39], [0.0, 1.71, 12.39], [1.48, 4.27, 12.39], [-0.01, 3.43, 14.82], [4.41, 0.89, 14.83], [2.94, 3.42, 14.77], [1.5, 0.86, 14.81], [5.89, 10.23, 17.13], [1.52, 2.52, 17.19], [0.01, 5.13, 17.55], [10.29, 2.59, 17.33], [-2.96, 8.55, 7.43], [1.46, 6.0, 7.66], [0.0, 8.53, 7.66], [-1.46, 6.0, 7.66], [-2.96, 5.13, 9.98], [-1.51, 7.71, 9.96], [0.0, 5.09, 9.97], [-4.4, 7.71, 9.97], [0.0, 6.83, 12.39], [-4.44, 9.39, 12.39], [-2.96, 6.83, 12.39], [-1.48, 9.39, 12.39], [-2.93, 8.57, 14.8], [1.44, 6.0, 14.81], [0.01, 8.54, 14.79], [-1.46, 5.99, 14.77], [8.86, 5.17, 17.04], [-1.35, 7.65, 17.21], [2.99, 0.01, 17.53], [7.4, 7.65, 17.23], [5.91, 3.43, 7.43], [10.33, 0.87, 7.66], [8.88, 3.4, 7.66], [7.42, 0.87, 7.66], [5.92, 0.0, 9.98], [7.36, 2.58, 9.96], [2.96, 10.22, 9.97], [4.47, 2.59, 9.97], [8.88, 1.71, 12.39], [4.44, 4.27, 12.39], [5.92, 1.71, 12.39], [7.4, 4.27, 12.39], [5.9, 3.44, 14.82], [10.38, 0.87, 14.76], [8.87, 3.38, 14.8], [7.37, 0.87, 14.74], [0.05, 10.26, 17.11], [7.44, 2.55, 17.3], [5.94, 5.11, 17.75], [4.33, 2.53, 17.3], [2.96, 8.55, 7.43], [7.37, 6.0, 7.66], [5.92, 8.53, 7.66], [4.46, 6.0, 7.66], [2.96, 5.13, 9.98], [4.41, 7.71, 9.96], [5.92, 5.09, 9.97], [1.51, 7.71, 9.97], [5.92, 6.83, 12.39], [1.48, 9.39, 12.39], [2.96, 6.83, 12.39], [4.44, 9.39, 12.39], [2.97, 8.54, 14.79], [7.39, 6.0, 14.79], [5.95, 8.53, 14.8], [4.45, 6.0, 14.8], [3.0, 5.08, 17.05], [4.48, 7.64, 17.35], [8.88, 0.15, 17.05], [1.46, 7.61, 17.32], [0.5, 7.33, 30.94], [-1.2, 5.36, 31.03], [2.21, 9.3, 31.03], [2.19, 5.87, 28.75], [1.34, 8.3, 28.79], [-0.34, 6.36, 28.79], [0.5, 7.33, 26.51], [-1.2, 5.37, 26.51], [2.19, 9.3, 26.52], [2.19, 5.86, 24.25], [1.34, 8.3, 24.24], [-0.34, 6.36, 24.24], [0.49, 7.34, 21.99], [-1.19, 5.38, 21.94], [2.19, 9.29, 21.96], [2.17, 5.86, 19.81], [1.32, 8.31, 19.65], [-0.4, 6.43, 19.59], [8.11, 5.87, 30.94], [6.41, 3.9, 31.03], [-2.02, 7.83, 31.03], [-2.04, 4.4, 28.75], [-2.89, 6.84, 28.79], [7.27, 4.9, 28.79], [8.1, 5.87, 26.51], [6.41, 3.91, 26.51], [-2.03, 7.83, 26.52], [-2.04, 4.41, 24.25], [-2.89, 6.84, 24.25], [7.27, 4.9, 24.25], [8.1, 5.88, 22.0], [6.41, 3.9, 21.98], [-2.03, 7.83, 21.95], [-2.03, 4.43, 19.8], [-2.91, 6.87, 19.69], [7.34, 4.86, 19.79], [3.89, 4.4, 30.94], [2.18, 2.44, 31.03], [5.59, 6.37, 31.03], [5.57, 2.94, 28.75], [4.72, 5.37, 28.79], [3.04, 3.43, 28.79], [3.88, 4.4, 26.51], [2.18, 2.44, 26.51], [5.57, 6.37, 26.52], [5.57, 2.94, 24.26], [4.72, 5.37, 24.25], [3.04, 3.43, 24.25], [3.88, 4.39, 22.0], [2.18, 2.44, 21.96], [5.57, 6.36, 21.99], [5.62, 2.95, 19.72], [4.63, 5.42, 19.79], [3.05, 3.41, 19.72], [3.04, 0.01, 30.94], [-4.58, 8.29, 31.03], [4.74, 1.98, 31.03], [-1.19, 8.8, 28.75], [3.88, 0.98, 28.79], [-3.72, 9.29, 28.79], [3.03, 0.01, 26.51], [-4.58, 8.3, 26.51], [4.73, 1.98, 26.52], [-1.19, 8.79, 24.26], [3.87, 0.98, 24.23], [-3.72, 9.29, 24.24], [3.03, 0.01, 21.99], [-4.58, 8.3, 21.95], [4.73, 1.98, 21.95], [-1.22, 8.82, 19.78], [3.91, 1.02, 19.6], [-3.77, 9.22, 19.56], [4.73, 8.79, 30.94], [3.03, 6.83, 31.03], [0.52, 0.51, 31.03], [6.42, 7.33, 28.75], [5.57, 9.77, 28.79], [3.89, 7.83, 28.79], [4.72, 8.8, 26.51], [3.03, 6.83, 26.51], [0.5, 0.51, 26.52], [6.41, 7.33, 24.26], [5.56, 9.76, 24.25], [3.88, 7.82, 24.27], [4.71, 8.78, 22.03], [3.01, 6.83, 21.98], [0.53, 0.52, 22.02], [6.35, 7.32, 19.75], [5.59, 9.74, 19.97], [3.84, 7.81, 19.68], [-0.34, 2.94, 30.94], [9.79, 0.97, 31.03], [1.36, 4.91, 31.03], [1.35, 1.48, 28.75], [0.5, 3.91, 28.79], [10.65, 1.97, 28.79], [-0.35, 2.94, 26.51], [9.79, 0.98, 26.51], [1.35, 4.9, 26.52], [1.35, 1.48, 24.26], [0.49, 3.91, 24.24], [10.65, 1.98, 24.23], [-0.35, 2.93, 21.98], [9.79, 0.98, 21.96], [1.33, 4.89, 21.94], [1.36, 1.44, 19.79], [0.56, 3.82, 19.49], [10.66, 1.95, 19.67], [7.27, 1.47, 30.94], [-0.35, 9.76, 31.03], [8.97, 3.44, 31.03], [8.95, 0.01, 28.75], [8.1, 2.45, 28.79], [6.42, 0.51, 28.79], [7.26, 1.48, 26.51], [-0.35, 9.76, 26.51], [8.95, 3.44, 26.52], [8.95, 0.01, 24.26], [8.11, 2.45, 24.27], [6.42, 0.51, 24.25], [7.27, 1.49, 22.02], [-0.37, 9.75, 22.01], [8.97, 3.44, 21.97], [8.96, -0.01, 19.75], [8.14, 2.46, 19.63], [6.42, 0.52, 19.95]], "largest_force_eV_per_A": 0.052}, "run_times": ["structure search with the learned potential PET-MAD and D3 (206 atoms): 432 s on 16 vCPUs (AMD EPYC).", "r²SCAN+rVV10 relaxation of a slab in our DFT code, 3 runs (80 to 206 atoms): 103 to 1,132 s each on 16 vCPUs (Intel Xeon).", "r²SCAN+rVV10 single point of a slab in our DFT code (206 atoms): 353 s on 60 vCPUs (AMD EPYC).", "r²SCAN+rVV10 single point of a slab in our DFT code, 2 runs (80 to 126 atoms): 308 to 313 s each on 16 vCPUs (Intel Xeon)."]}